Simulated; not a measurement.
{"formula": "HfZr3Se6", "space_group": "C2/m", "property": "plasma frequency and Fermi velocity", "method": {"name": "r²SCAN", "program": "Our DFT code and BoltzTraP2 26.3.1", "known_error": "In our tests on 28 metals, its plasma frequencies missed the measured ones by 13% in the median and were mostly too high, most of all in the magnets Fe and FeSn, at 1.7 and 2.6 times the measured."}, "notes": ["BoltzTraP2 interpolated the bands from 654 irreducible k-points. The sums over the Fermi surface are at 300 K, without spin–orbit coupling. The plasma frequency is Drude's, unscreened. All electrons are taken to have one mean free path λ, which isn't calculated. Correlations that make electrons heavier are left out."], "values": {"plasma_frequency_eV": 3.69, "rms_fermi_velocity_1e5_m_per_s": 4.97, "resistivity_times_mean_free_path_1e-16_ohm_m2": 19.4, "lowest_plasma_frequency_eV": 2.68, "highest_plasma_frequency_eV": 4.14, "resistivity_times_mean_free_path_along_best_axis_1e-16_ohm_m2": 16.4, "resistivity_times_mean_free_path_along_worst_axis_1e-16_ohm_m2": 29.7}, "structure": {"cell": {"a": 6.523, "b": 11.308, "c": 6.618, "beta": 108.9}, "sites": [["Hf", "2a", 0, 0, 0], ["Zr", "2d", 0, 0.5, 0.5], ["Zr", "4g", 0, 0.328, 0], ["Se", "4i", 0.242, 0, 0.7487], ["Se", "8j", 0.246, 0.1681, 0.2625]], "relaxed_in": "r²SCAN", "starting_structure": "a calculated one, made by putting other elements into a structure from the Materials Project or the Crystallography Open Database and relaxing it with the learned potential PET-OMat"}, "ground_state": {"method": "r²SCAN", "program": "our DFT code", "energy_above_hull_meV_per_atom": 27, "magnetic_order": "none"}, "repeats": [{"of": "a sum over the Fermi surface", "report": ["Fermi surface at 300 K, on the structure that our DFT code relaxed, by BoltzTraP2 on VASP's bands in r²SCAN without spin–orbit coupling.", "The plasma frequency is 4.14 eV along b, 4.05 at 11° from [101] and 2.69 at 10° from [10−1], with a root mean square of 3.69. The root-mean-square velocity is 4.96 × 10⁵ m/s. On its own k-mesh and at 300 K, this sum has 0.49 states per eV and atom at the Fermi level.", "With one mean free path for all electrons, the resistivity times that path is 16.4 × 10⁻¹⁶ Ω m² along b, 16.6 at 10° from [101] and 29.6 at 9° from [10−1], with a harmonic mean of 19.4.", "Each run chooses its own uniform k-mesh, which here has 2,304 points, so part of any difference from another run may be the mesh's."], "run_times": {"this_calculation": ["BoltzTraP2, band interpolation and Boltzmann transport, 3 runs (10 atoms, 4 bands): from 3 s (94 irreducible k-points) to 4 s (654 irreducible k-points) on 4 vCPUs (AMD EPYC), summing to 10 s."]}}], "notes_on_the_results": {"notes": ["The plasma frequency is 4.14 eV along b, 4.05 at 11° from [101] and 2.68 at 10° from [10−1], with a root mean square of 3.69. On their own k-mesh, these sums have 0.49 states per eV and atom at the Fermi level.", "The resistivity times λ is 16.4 × 10⁻¹⁶ Ω m² along b, 16.6 at 10° from [101] and 29.7 at 9° from [10−1], with a harmonic mean of 19.4."]}, "run_times": {"this_property": ["Our DFT code, r²SCAN single point with band energies, 5 runs (10 atoms, 192 k-points): from 14 s (bands at 94 k-points) to 31 s (bands at 654 k-points) on 16 vCPUs (AMD EPYC), summing to 2.0 min.", "BoltzTraP2, band interpolation and Boltzmann transport, 3 runs (10 atoms, 4 bands): from 3 s (94 irreducible k-points) to 4 s (282 irreducible k-points) on 4 vCPUs (AMD EPYC), summing to 10 s.", "Together these used 33 vCPU-minutes."]}}